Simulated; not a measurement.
{"formula": "Li2BeF4", "space_group": "R-3", "property": "relaxed structure and ground state", "method": {"name": "B3LYP", "program": "dft", "in_general": "The crystal is relaxed with density functional theory in a plane-wave PAW code, using B3LYP, a hybrid functional that was fitted to molecules, with a fifth of exact exchange, with spin. DFT starts from a learned potential's guess (PET-MAD or PET-OMat) where that lies near the starting structure, and from the starting structure too where the guess goes far. A few collinear magnetic orders are tried wherever a moment survives, and the relaxation keeps the starting symmetry unless such an order lowers it. All this is at 0 K, for perfectly ordered crystals, without zero-point energy, spin–orbit coupling, a Hubbard U or long-range dispersion forces. Here r²SCAN relaxes each crystal first and searches its magnetic orders. B3LYP then relaxes it again on a coarser k-mesh, and its energy is corrected to the usual mesh by the change that r²SCAN shows between the two. In HSE06, where we tested it, that leaves an error of about 2 meV per atom in an insulator, and up to 20 in a metal. Where both functionals give a crystal no moments and a gap of over 0.15 eV, and r²SCAN shows that the coarser mesh displaces its structure, that is corrected in the same way."}, "structure": {"cell": {"a": 13.35, "c": 8.912}, "sites": [["Li", "18f", 0.0136, 0.2072, 0.0844], ["Li", "18f", 0.0191, 0.213, 0.4178], ["Be", "18f", 0.0133, 0.21, 0.7506], ["F", "18f", 0.004, 0.3217, 0.7503], ["F", "18f", 0.0743, 0.2041, 0.8963], ["F", "18f", 0.0794, 0.2071, 0.607], ["F", "18f", 0.1031, 0.2148, 0.2505]], "relaxed_in": "B3LYP", "starting_structure": "a measured one from the Crystallography Open Database", "before_relaxation": {"space_group": "R-3", "cell": {"a": 13.29, "c": 8.91}, "sites": [["Li", "18f", 0.0163, 0.2073, 0.0849], ["Li", "18f", 0.0215, 0.2154, 0.4184], ["Be", "18f", 0.0155, 0.2117, 0.7507], ["F", "18f", 0.0059, 0.3232, 0.7514], ["F", "18f", 0.075, 0.2035, 0.8959], ["F", "18f", 0.0818, 0.2092, 0.6077], ["F", "18f", 0.1058, 0.2163, 0.2519]]}}, "values": {"volume_Å3_per_atom": 10.92, "density_g_per_cm3": 2.15, "formation_energy_eV_per_atom": -3.443, "band_gap_eV": 10.18, "least_direct_gap_eV": 10.18, "magnetic_order": "none"}, "measured": ["Measured at an unlisted temperature: a = 13.290 Å and c = 8.910 Å (Burns and Gordon, Acta Crystallographica 20, 135, 1966; COD 2310361). The relaxed volume is 0.9% larger. In the measured cell, the relaxed fractional coordinates put every atom within 0.04 Å of its measured place."], "notes_on_the_results": {"notes": ["Relaxed Li₂BeF₄: space group R-3, 42 atoms in the primitive cell, 10.92 Å³ per atom, 2.15 g/cm³", "Neighbours: Li1 and Li2 have 4 F at 1.86 to 1.89 Å [LiF₄ tetrahedron, angles 105 to 117°]. Be has 4 F (3 at 1.56 and 1 at 1.57 Å) [BeF₄ tetrahedron]. F1, F2, F3 and F4 have 1 Be at 1.56 to 1.57 Å and 2 Li at 1.86 to 1.89 Å. The shortest Li–Be distance is 2.97 Å and Li–Li 2.97 Å.", "Formation energy: −3.443 eV per atom, from bcc Li (space group Im-3m), hcp Be (space group P6_3/mmc) and F₂ molecules.", "Magnetism: no moments.", "r²SCAN had relaxed the crystal to 10.70 Å³ per atom.", "Band gap (B3LYP): 10.18 eV, direct, at Γ. The valence bands are as high at a point near k = (0.07, 0, 0.27), to within 0.01 eV. On this structure r²SCAN's gap is 8.53 eV, and direct. Here k is in the reciprocal axes of the conventional cell."]}, "run_times": {"this_calculation": ["The learned potential PET-MAD, first guess at the structure, which DFT may not use (42 atoms): 11 s on 4 vCPUs (AMD EPYC).", "r²SCAN single point, 3 runs (42 atoms): from 6 s to 13 s (both of those: 5×5×5 k-mesh) on 16 vCPUs, summing to 27 s.", "r²SCAN single point (42 atoms, 2×2×2 k-mesh): 7 s on 4 vCPUs (AMD EPYC).", "r²SCAN relaxation (42 atoms, 3×3×3 k-mesh, 5 steps): 8 s on 16 vCPUs (AMD EPYC).", "B3LYP relaxation (42 atoms, 2×2×2 k-mesh, 6 steps): 29 s on 16 vCPUs (AMD EPYC).", "r²SCAN single point with band energies, 2 runs (42 atoms, 3×3×3 k-mesh): 8 s (bands at 47 k-points) and 8 s (bands at 22 k-points) on 16 vCPUs (AMD EPYC).", "B3LYP single point with band energies (42 atoms, 3×3×3 k-mesh, bands at 1 k-point): 39 s on 16 vCPUs (AMD EPYC).", "Together these used 33 vCPU-minutes."]}}